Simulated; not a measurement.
{"series": "Loss of a proton from Zr(IV) with 1 × phosphate, at a net charge of q", "what_changes": "the net charge q, by protons", "about": "These values are gathered from the members' own records, and the series may have further members that aren't given here. A pair of members is compared in the methods that have both. The methods disagree on it if two put it in opposite orders, each by more than any stated margin, and it's otherwise too close to tell if one is within that margin. Signs are counted likewise. A percentage is null where the mean size is within the margin. Agreement between methods doesn't show that they're right.", "quantities": [{"quantity": "pKa, with 12 outer waters", "methods_and_checks": ["Single points in def2-TZVPD and SMD water, with any CCSD(T) in a local approximation (DLPNO) and near its basis limit, on B3LYP-D4's structures and vibrations of the lowest forms that a learned potential proposed, at 25 °C. Any CCSD(T) has ωB97M-V's outer waters. All methods share their arrangements, which scatter by about 6 kJ/mol a solute, so small differences between members may be chance. Against 183 pKa values of complexes and oxoacids that were measured, or follow from measured constants, ωB97M-V's values with 12 outer waters were 1.6 powers of ten off on average (26% of their mean size), with a mean error of −0.3. The other methods' average misses were: PBE0-D3(BJ) 2.2, r²SCAN-D4 2.6, CCSD(T) 2.1 (on 81). Between like-charged cases that differ only in the ion or the ligand, the 1548 changes were off by 55% of their measured mean size, and 90% of the 1221 of a power of ten or more had the right sign. Within one oxidation state, the 563 changes were off by 80% of their measured mean size, and 85% of the 362 of a power of ten or more had the right sign. The check of ωB97M-V, whose marks were 2 powers of ten, 50% and 85%, was missed. "], "members": [{"member": "q = +2", "note": "[Zr(H₂PO₄)(OH)(H₂O)₆]²⁺ ⇌ [Zr(HPO₄)(OH)(H₂O)₄]⁺ + 2 H₂O + H⁺.", "ωB97M-V": -0.7, "PBE0-D3(BJ)": -5.0, "r²SCAN-D4": -3.6}, {"member": "q = 0", "note": "[Zr(HPO₄)(OH)₂(H₂O)₃] ⇌ [Zr(HPO₄)(OH)₃(H₂O)₂]⁻ + H⁺.", "ωB97M-V": 5.0, "PBE0-D3(BJ)": 2.7, "r²SCAN-D4": 3.2, "CCSD(T)": 6.4}], "agreement": {"margin": 0.5, "all methods": {"on_each_member's_sign": {"agree": 2, "disagree": 0}, "on_each_pair's_order": {"agree": 1, "disagree": 0}}, "PBE0-D3(BJ) against ωB97M-V": {"on_each_member's_sign": {"agree": 2, "disagree": 0}, "on_each_pair's_order": {"agree": 1, "disagree": 0}, "mean_difference": -3.3, "mean_absolute_difference_as_percent_of_the_mean_size": 115.8, "mean_absolute_difference_in_changes_between_members_as_percent_of_their_mean_size": 35.1}, "r²SCAN-D4 against ωB97M-V": {"on_each_member's_sign": {"agree": 2, "disagree": 0}, "on_each_pair's_order": {"agree": 1, "disagree": 0}, "mean_difference": -2.35, "mean_absolute_difference_as_percent_of_the_mean_size": 82.5, "mean_absolute_difference_in_changes_between_members_as_percent_of_their_mean_size": 19.3}}}, {"quantity": "pKa, with no outer waters", "methods_and_checks": ["Single points in def2-TZVPD and SMD water, with any CCSD(T) in a local approximation (DLPNO) and near its basis limit, on B3LYP-D4's structures and vibrations of the lowest forms that a learned potential proposed, at 25 °C. Each species' form was chosen by ωB97M-V, allowing for outer waters, and so needn't be its lowest without them, or in another method. Against 184 pKa values of complexes and oxoacids that were measured, or follow from measured constants, ωB97M-V's values with no outer waters were 3.7 powers of ten off on average (61% of their mean size), with a mean error of −1.6. The other methods' average misses were: PBE0-D3(BJ) 3.7, r²SCAN-D4 3.6, LC-ωPBE-D3(BJ) 3.8, CCSD(T) 4.3 (on 98). Between like-charged cases that differ only in the ion or the ligand, the 1583 changes were off by 91% of their measured mean size, and 87% of the 1256 of a power of ten or more had the right sign. Within one oxidation state, the 564 changes were off by 118% of their measured mean size, and 85% of the 363 of a power of ten or more had the right sign. The check of ωB97M-V, whose marks were 2 powers of ten, 50% and 85%, was missed. "], "members": [{"member": "q = +2", "note": "[Zr(H₂PO₄)(OH)(H₂O)₆]²⁺ ⇌ [Zr(HPO₄)(OH)(H₂O)₄]⁺ + 2 H₂O + H⁺.", "ωB97M-V": -6.6, "PBE0-D3(BJ)": -5.2, "r²SCAN-D4": -4.9, "LC-ωPBE-D3(BJ)": -5.6}, {"member": "q = 0", "note": "[Zr(HPO₄)(OH)₂(H₂O)₃] ⇌ [Zr(HPO₄)(OH)₃(H₂O)₂]⁻ + H⁺.", "ωB97M-V": 2.2, "PBE0-D3(BJ)": 3.5, "r²SCAN-D4": 2.9, "LC-ωPBE-D3(BJ)": 4.3, "CCSD(T)": 5.2}], "agreement": {"margin": 0.5, "all methods": {"on_each_member's_sign": {"agree": 2, "disagree": 0}, "on_each_pair's_order": {"agree": 1, "disagree": 0}}, "PBE0-D3(BJ) against ωB97M-V": {"on_each_member's_sign": {"agree": 2, "disagree": 0}, "on_each_pair's_order": {"agree": 1, "disagree": 0}, "mean_difference": 1.35, "mean_absolute_difference_as_percent_of_the_mean_size": 30.7, "mean_absolute_difference_in_changes_between_members_as_percent_of_their_mean_size": 1.1}, "r²SCAN-D4 against ωB97M-V": {"on_each_member's_sign": {"agree": 2, "disagree": 0}, "on_each_pair's_order": {"agree": 1, "disagree": 0}, "mean_difference": 1.2, "mean_absolute_difference_as_percent_of_the_mean_size": 27.3, "mean_absolute_difference_in_changes_between_members_as_percent_of_their_mean_size": 11.4}, "LC-ωPBE-D3(BJ) against ωB97M-V": {"on_each_member's_sign": {"agree": 2, "disagree": 0}, "on_each_pair's_order": {"agree": 1, "disagree": 0}, "mean_difference": 1.55, "mean_absolute_difference_as_percent_of_the_mean_size": 35.2, "mean_absolute_difference_in_changes_between_members_as_percent_of_their_mean_size": 12.5}}}]}